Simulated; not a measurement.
{"fragment": "SiH", "formula": "SiH", "covered_by": "Si*, 22 in the cell, or 20.6 a nm²", "face": "Rh(211)", "about": "Part of a network of reactions for the thermal atomic layer deposition of Rh on itself. The slab was cut from the crystal at rev-vdW-DF2's lattice (a = 3.811 Å), and is 8.4 Å thick, with its lowest 50% of atoms held. It has (111) terraces three atoms wide, between (100) steps. In rev-vdW-DF2's tests of this slab with Cl, CO and an adatom, a finer k-mesh than the energies' moved an energy of adsorption by up to 0.02 eV (1.3%), a wider cell (where the site was the same) by 0.006 eV (0.4%), and more held layers by 0.03 eV (1.7%), where the percentages are of those energies' mean size. The clean slab has no moment in rev-vdW-DF2, but r²SCAN+rVV10 has a magnetic state that is 2 meV an atom lower, which isn't used.", "method": "Plane-wave PAW DFT in our DFT code. rev-vdW-DF2 made the structures and vibrations, from starts that learned potentials proposed, and r²SCAN+rVV10, optB88-vdW and RPBE are single points on those structures. optB88-vdW is close kin to rev-vdW-DF2, so their agreement shows little. RPBE has no dispersion, so it binds large fragments too weakly, to the slab and to each other. A star marks what is adsorbed. Energies are electronic, with no zero-point energy unless they say so. PET-MAD ran with D3 dispersion. The slab is Rh72, with its lowest 36 atoms held, in a cell of 1.07 nm² by 27.5 Å, with a dipole correction. Its k-mesh is 2×2 shifted for structures and 3×3 for energies, which are extrapolated from a Gaussian smearing of 0.2 eV. Each energy had a search for lower electronic states. rev-vdW-DF2's also tested for a magnet, and the other methods have spin only where it found one. In a bond or a structure the slab's atoms are marked (s) and the layer's (l), and z is from the slab's highest atom under the layer alone. Atoms count as bonded within 1.22 times the sum of their covalent radii plus 0.1 Å, and hollows of different stacking aren't told apart. Wavenumbers are with the slab held still, so by the reduced mass the stretch of a bond to one of its atoms is too low, by up to about half where that atom is much the lighter. The layer is held still too, so the stretch of a heavy atom's bond to one of its light atoms can be several times too low. The layer serves as the surface. Its atoms stay near their places in the lowest arrangement found in which all touch the slab, and none of the slab's moves by over about 1.8 Å. Each energy is taken against that layer alone. Whatever the equation names is added to the whole layer. Whether such a layer would form, or last at a process's temperature, isn't tested here.", "the_layer_alone_in_rev-vdW-DF2": {"copies_by_their_bonds": {"Si to 1 Rh": 6, "Si to 5 Rh": 5, "Si to 2 Rh": 5, "Si to 3 Rh": 3, "Si to 4 Rh": 2, "Si to 6 Rh": 1}, "contacts_of_bonding_length_between_copies": {"Si–Si": 38}, "copies_under_a_slab_atom": 1, "it_rebuilds_the_face": "It moves atoms of the slab by up to about 1.6 Å."}, "known_errors": ["Against 9 binding energies of H, O and small molecules on Ru, Rh and Ir, derived from measurements, the mean absolute error was 0.33 eV (29% of the mean size) in rev-vdW-DF2, 0.49 (43%) in r²SCAN+rVV10, 0.33 (29%) in optB88-vdW and 0.29 (25%) in RPBE. In rev-vdW-DF2, all of them were too strong. RPBE's error is mostly that of NH₃ and two alkanes, which it binds too weakly or not at all. In rev-vdW-DF2, 7 differences between them of over 0.2 eV (0.61 on average) were 25% off, and 100% had the right sign. So rev-vdW-DF2 missed our pass mark (0.2 eV and 25%, with differences under 50% off and 85% right in sign). Trends between faces are barely tested. No measured case had a halogen, a precursor or a large ligand, or was on Mo or a compound.", "That check is of clean faces. Among spectators only two values were checked, water's binding among O on Ru and CO's barrier to burning among O on Rh (with 0.44 of a layer, against the measured 0.5), and the mean absolute error was 0.18 eV (20% of the mean size) in rev-vdW-DF2, 0.33 (37%) in r²SCAN+rVV10, 0.18 (21%) in optB88-vdW and 0.27 (30%) in RPBE. These are too few for a pass.", "A lower arrangement may exist. A fragment that is no step's reactant has seldom had such a start.", "Of 161 random states and tops on covered faces, a search twice as long from another seed found one lower by over 0.1 eV for 29 (18%), by 1.12 eV at most, and only a higher one for 25. It found one for 1 of the 2 that had none.", "In 14 random cases with no spin in the narrower cells, VASP's r²SCAN+rVV10 gave the saddles' heights over their two ends within 0.008 eV of this program's on average (1.0% of their mean size), and 0.04 eV at worst."], "search": "The learned potential PET-MAD relaxed 32 starts, and then 16 changes to the lowest. Another learned potential relaxed the lowest again, with more starts. DFT relaxed 4 of the proposed structures.", "reaction": "SiH4(g) → SiH* + 1.5 H2(g)", "its_energy_eV": {"covered": {"rev-vdW-DF2": -0.48, "r²SCAN+rVV10": -0.45, "optB88-vdW": -0.35, "RPBE": -0.24, "range": "0.24 eV, 63% of their mean size (0.13 eV without RPBE)", "signs": "agree"}, "clean": {"rev-vdW-DF2": -2.67, "r²SCAN+rVV10": -2.93, "optB88-vdW": -2.48, "RPBE": -2.18}}, "rise_from_the_clean_face_eV": {"rev-vdW-DF2": 2.19, "r²SCAN+rVV10": 2.48, "optB88-vdW": 2.13, "RPBE": 1.94, "range": "0.54 eV, 25% of their mean size (0.35 eV without RPBE)", "signs": "agree"}, "in_rev-vdW-DF2": {"bonded": "Si to 4 Si", "bonded_on_the_clean_face": "Si to 5 Rh", "bonds_to_the_slab_Å": {"Si1–Si(l)": [2.38, 2.48, 2.5, 2.63]}, "own_bonds_Å": {"Si1–H2": 1.5}, "bader_charge_e": -0.01, "bader_charges_e": {"Si1": 0.61, "H2": -0.62}, "work_function_eV": {"the_layer_alone": 4.7, "with_it": 4.6}, "wavenumbers_cm-1": "217 238 276 511 602 2100", "structure_Å": "Si1 0.00 0.00 1.90; H2 0.39 0.61 3.22; Si(l) -1.79 -1.92 2.05; Si(l) 1.27 1.09 0.08; Si(l) 0.89 -2.13 1.31; Si(l) -2.37 0.45 1.23"}, "doubts": ["Some of these results are doubtful; see the notes after them."], "notes_on_the_results": {"doubts": ["SiH* moves distant atoms of the slab or the layer by up to 0.98 Å, so its energy may include a change of the face itself."]}, "run_times": ["a search for a fragment's layers with the learned potential PET-MAD (97 atoms): 4,339 s on 16 vCPUs (AMD EPYC).", "anneals by molecular dynamics, and relaxations with a learned potential, and not DFT (94 atoms): 29 s on one shared H100.", "relaxations with a learned potential, and not DFT, 2 runs (94 to 96 atoms): 2 to 5 s each on one shared H100.", "rev-vdW-DF2 relaxation of a slab in our DFT code, 9 runs (94 to 96 atoms): 91 to 277 s each on 16 vCPUs (AMD EPYC, Intel Xeon).", "rev-vdW-DF2 single point on a slab in our DFT code, with a search for lower electronic states, 6 runs (94 to 96 atoms): 40 to 1,716 s each on 16 vCPUs (AMD EPYC, Intel Xeon).", "a search for a fragment's poses with the learned potential PET-MAD (96 atoms): 131 s on 16 vCPUs (AMD EPYC).", "r²SCAN+rVV10 single point on a slab in our DFT code, with a search for lower electronic states, 3 runs (94 to 96 atoms): 246 to 611 s each on 16 vCPUs (AMD EPYC, Intel Xeon).", "optB88-vdW single point on a slab in our DFT code, with a search for lower electronic states, 3 runs (94 to 96 atoms): 89 to 199 s each on 16 vCPUs (AMD EPYC, Intel Xeon).", "RPBE single point on a slab in our DFT code, with a search for lower electronic states, 3 runs (94 to 96 atoms): 46 to 65 s each on 16 vCPUs (AMD EPYC).", "rev-vdW-DF2 force constants of an adsorbate by finite differences in our DFT code (96 atoms): 218 s on 16 vCPUs (AMD EPYC)."]}